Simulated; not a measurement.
{"formula": "Y2Mn3RuGe4", "space_group": "P-4m2", "property": "Bader charges", "method": {"name": "r²SCAN, with Bader's analysis of the density", "program": "our DFT code", "known_error": "In our tests on over 100 crystals, our DFT code's and VASP's mean charges of an element differed by 0.01 e in the median, and by about 0.3 e at most, in perchlorates, where our DFT code's match a calculation with all the electrons."}, "notes": ["Sites are numbered by element in the order of the structure's list, and are given only where an element's atoms differ by 0.05 e or more.", "A Bader charge is not an oxidation state: in a salt it's usually smaller, and in an alloy it also counts how the atoms share the space.", "Our own script averages the atoms' charges, and gives any maximum of the density on a bond between two like atoms of a non-metal or metalloid to those atoms.", "Electrons between the atoms, as in an electride, count as an atom's unless the density has a maximum there.", "The remaining notes are on the crystal's structure and ground state.", "r²SCAN can give a metal moments that are too large, or that the real one lacks, and can choose the wrong order."], "structure": {"cell": {"a": 4.058, "c": 10.762}, "sites": [["Y", "2g", 0, 0.5, 0.2571], ["Mn", "1a", 0, 0, 0], ["Mn", "1b", 0.5, 0.5, 0], ["Mn", "1c", 0.5, 0.5, 0.5], ["Ru", "1d", 0, 0, 0.5], ["Ge", "2g", 0, 0.5, 0.63], ["Ge", "2g", 0, 0.5, 0.863]], "relaxed_in": "r²SCAN", "starting_structure": "a calculated one, made by putting other elements into a structure from the Materials Project or the Crystallography Open Database and relaxing it with the learned potential PET-OMat"}, "values": {"mean_charges_e": {"Y": 1.71, "Mn": 0.44, "Ru": -0.78, "Ge": -0.99}, "charges_of_unlike_sites_e": {"Ge1": -0.7, "Ge2": -1.27}, "mean_basin_volumes_Å3": {"Y": 15.8, "Mn": 13.7, "Ru": 20.0, "Ge": 21.1}}, "ground_state": {"method": "r²SCAN", "program": "our DFT code", "energy_above_hull_meV_per_atom": 0, "magnetic_order": "ferrimagnetic"}, "run_times": {"this_property": ["Our DFT code, r²SCAN single point with Bader charges (10 atoms, 486 k-points, spin-polarised): 2.5 min on 4 vCPUs (AMD EPYC)."]}}